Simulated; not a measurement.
{"formula": "YTaO4", "space_group": "P2/c", "property": "an insulator's quasiparticle gap, as photoemission measures it", "method": {"name": "G₀W₀, starting from the crystal as relaxed in r²SCAN", "program": "dft", "settings": {"start": "HSE06"}, "as_run": ["G₀W₀ from HSE06, by the DFT code, on the structure that r²SCAN relaxed in the DFT code, with the screening's full dependence on frequency and without spin–orbit coupling or phonons."], "by_quantity": ["band gap, least direct gap: G₀W₀ from HSE06"], "in_general": "One step of many-body perturbation theory corrects a starting functional's band edges for screened exchange and correlation. Excitons, phonons and spin–orbit coupling, which usually lower absorption edges, are left out. Started from r²SCAN it averaged 0.1 eV above 24 simple solids' measured gaps, and started from HSE06 0.3, scattering by 0.2. From r²SCAN, shallow filled d levels left gaps too narrow, by 1.4 eV in CuCl and 0.5 in ZnO, probably partly because our basis is incomplete. The DFT code calculates the quasiparticle levels. Our own scripts extrapolate them in plane waves and k-points, interpolate the corrections onto the crystal's denser bands, and for heavy atoms may estimate spin–orbit coupling from its effect in r²SCAN."}, "notes": ["G₀W₀ from HSE06, by the DFT code, on the structure that r²SCAN relaxed in the DFT code, with the screening's full dependence on frequency and without spin–orbit coupling or phonons."], "caution": "Some of these results are doubtful; see the notes after them.", "values": {"band_gap_by_G₀W₀_from_HSE06_in_eV": 6.68, "least_direct_gap_by_G₀W₀_from_HSE06_in_eV": 7.12, "excess_of_the_least_direct_gap_over_the_band_gap_by_G₀W₀_from_HSE06_in_eV": 0.44}, "structure": {"cell": {"a": 5.115, "b": 5.459, "c": 5.305, "beta": 96.46}, "sites": [["Y", "2e", 0, 0.234, 0.25], ["Ta", "2f", 0.5, 0.6947, 0.25], ["O", "4g", 0.2512, 0.0841, 0.5994], ["O", "4g", 0.2683, 0.4367, 0.9925]], "relaxed_in": "r²SCAN", "starting_structure": "a measured one from the Crystallography Open Database"}, "notes_on_the_results": {"notes": ["Band gap by G₀W₀: 6.68 eV, indirect, from Γ to a point near k = (0.34, 0.5, 0.36). The least direct gap is 7.12 eV, at a point near k = (0.23, 0.29, 0.26). Here k is in the reciprocal axes of the conventional cell.", "In HSE06, G₀W₀'s two edge states lie 5.70 eV apart. With bare exact exchange in place of HSE06's exchange and correlation they would lie 14.9 eV apart, so screening takes back 8.2 eV. The quasiparticles' weights Z are 0.80 at the top and 0.84 at the bottom.", "Convergence: 32 k-points, with the screening and the empty bands cut off at 100 eV, give an unconverged 6.32 eV. Extrapolating the mesh, from 16 and 32 points, changes that by +0.01 eV. Extrapolating the basis, by runs with harder PAW files and cutoffs of up to 260 eV on a coarser mesh, from r²SCAN, and by a remainder that is fitted to higher cutoffs in small cells, changes it by +0.36 eV. An edge lies between the mesh's points, where the correction is interpolated. The numerical error is about ±0.08 eV, mostly from the basis.", "Spin–orbit coupling narrows r²SCAN's gap by 0.02 eV."], "on_the_method": {"caveats": ["An edge lies between the mesh's points, where the correction is interpolated. The numerical error is about ±0.08 eV, mostly from the basis."], "uncertainty_of_the_calculation": {"band gap": "0.08 eV"}}}, "run_times": {"this_calculation": ["G₀W₀@HSE06 quasiparticle energies with their ground state (12 atoms, 16 k-points, 382 bands, 100 eV screening cutoff): 62 s on 4 vCPUs (AMD EPYC).", "G₀W₀@HSE06 quasiparticle energies with their ground state (12 atoms, 32 k-points, 382 bands, 100 eV screening cutoff): 36 s on 16 vCPUs (AMD EPYC).", "G₀W₀@r²SCAN quasiparticle energies with their ground state, 4 runs (12 atoms, 4 k-points): from 9 s (382 bands, 100 eV screening cutoff) to 1.8 min (1,463 bands, 260 eV screening cutoff) on 4 vCPUs (AMD EPYC), summing to 2.7 min.", "r²SCAN single point with band energies, 2 runs (12 atoms, 72 k-points): 8 s (bands at 3 k-points) and 10 s (bands at 10 k-points) on 4 vCPUs (AMD EPYC).", "r²SCAN+SOC single point with band energies (12 atoms, 72 k-points, with a search for the band edges over many further k-points): 7 s on 16 vCPUs (AMD EPYC).", "Together these used 27 vCPU-minutes."]}}